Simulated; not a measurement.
{"formula": "Sr2MgMoO6", "space_group": "I4/m", "property": "point defect", "of": {"defect": "Mg on Sr's site"}, "method": {"name": "r²SCAN supercell at one k-point, searched from several starting structures in PBEsol, corrected for its size, and set against HSE06's band edges", "program": "VASP 6.6.1, with our DFT code for the band edges and the permittivity, and pydefect 0.10.1 for the correction", "known_error": "This sort of defect wasn't checked systematically, but donors' levels deeper than 0.1 eV were 0.4 eV from measured ones on average, and anion vacancies' 0.6 eV; formation energies were 0.5 eV off for Schottky and Frenkel pairs, nearly all in halides, and a like calculation of neutral oxygen vacancies was 0.8 eV off."}, "notes": ["Charges from +4 to −2 were calculated, in a supercell of 60 atoms whose images lie 9.6 Å apart. There, at one mean-value k-point, away from Γ, VASP relaxed 24 defect structures with PBEsol, and then, with r²SCAN, the best at each charge that the defect held. A relaxation stops, often at its first step in the second functional, once it is predicted to gain under 4 meV more in the first or 8 meV in the second, and that gain is counted. One that runs out of steps may have up to 50 meV left. The size correction (after Kumagai and Oba) uses a static permittivity of 21 to 25 by axis.", "The remaining notes are on the crystal's structure and ground state.", "A measured crystal that otherwise matches it is reported with a distortion to a lower symmetry, which the calculated one lacks.", "The gap in r²SCAN is typically 20 to 30% too narrow, by our tests."], "structure": {"cell": {"a": 5.559, "c": 7.96}, "sites": [["Sr", "4d", 0, 0.5, 0.25], ["Mg", "2a", 0, 0, 0], ["Mo", "2b", 0, 0, 0.5], ["O", "4e", 0, 0, 0.259], ["O", "8h", 0.2239, 0.2946, 0]], "relaxed_in": "r²SCAN", "starting_structure": "a calculated one from the Materials Project"}, "values": {"host_band_gap_eV": 3.54, "stable_charges": [3, 2, 0], "transition_levels": [{"charges": "+3/+2", "above_valence_band_eV": null, "below_conduction_band_eV": null}, {"charges": "+2/0", "above_valence_band_eV": null, "below_conduction_band_eV": null}], "formation_energy_with_fermi_level_at_valence_band_top_eV": {"+3": null, "+2": null, "0": 2.18}, "formation_energy_with_fermi_level_in_mid_gap_eV": 2.18, "growth_for_these_energies": {"favours_the_defect": "most", "chemical_potentials_from_elements_at_0_K_eV": {"Mg": -2.54, "Sr": -3.0}, "in_equilibrium_with": ["solid MgO from the Materials Project", "solid SrMoO₄ from the Materials Project"]}, "opposite_growth": {"chemical_potentials_from_elements_at_0_K_eV": {"Mg": -5.1, "Sr": -4.85}, "in_equilibrium_with": ["solid Sr₃MoO₆ (structure by analogy)"], "adds_to_formation_energy_eV": 0.71}, "unpaired_electrons": {"+3": null, "+2": null, "0": 0}}, "ground_state": {"method": "r²SCAN", "program": "our DFT code", "energy_above_hull_meV_per_atom": 0, "magnetic_order": "none"}, "notes_on_the_results": {"notes": ["Aligned by the mean electrostatic potential, HSE06's valence-band top lies 0.73 eV below r²SCAN's, and its conduction-band bottom 0.24 eV above r²SCAN's, whose gap is 2.57 eV with the supercell's settings. Unless it is said below, a deep level stays put while those edges move, so its depth changes by that edge's shift.", "At a charge of 0, it has 6 O at 2.06 to 2.65 Å, where Sr had 12 O at 2.61 to 3.00 Å (of which 6 O are now 3.32 to 3.53 Å away), and lies 0.8 Å off the site. At a charge of +2, it has 6 O at 2.07 to 3.06 Å, where Sr had 12 O at 2.61 to 3.00 Å (of which 6 O are now 2.97 to 3.48 Å away), and lies 0.7 Å off the site, and one O atom has moved 1.5 Å towards the defect's site, and two O have formed a bond of 1.51 Å. At a charge of +3, with one unpaired electron and 80% of the atoms' spin on two O, it has 7 O at 2.05 to 3.04 Å, where Sr had 12 O at 2.61 to 3.00 Å (of which 5 O are now 2.99 to 3.52 Å away), and lies 0.8 Å off the site, and one O atom has moved 1.6 Å towards the defect's site, and two O have formed a bond of 1.36 Å.", "Where this defect's charge is +3 or +2, an atom has left its site, or a carrier lies some way off, so the defect has no clear centre. The size correction's point charge is then put at whichever of several places, among the defect's parts, makes the correction largest. One point charge describes so extended a defect only roughly, so those energies and their levels are less sure.", "With the Fermi level at the valence-band top, the formation energy is 1.52 eV at a charge of +1. By these runs that charge is never stable.", "O₂ is taken as no richer than at 1000 K and 1 bar, and all else is at 0 K. With the Fermi level near enough to the valence-band top its energy may be below zero, and if so it would form until it had pushed the Fermi level back.", "The level (+3/+2) lies inside r²SCAN's own valence band, and would leave the gap if it moved with that edge to HSE06's. By this method, but for the move of the valence-band top to HSE06's, the last hole at a charge of +3 and +2 is bound hardly more deeply, if at all, than one that traps itself in the perfect crystal, which gains 0.55 eV with its self-interaction avoided. So it may belong or pass to the host, and those charges may not be stable. An electron that might trap itself beside it wasn't sought. This Mg has no valence electron left to give once the defect's charge is 0, so at +2 the further holes are on the host's atoms. Only the nearest neighbours are listed, so longer bonds may be left out. In such a compound of Mo, HSE06's gap may be too wide as well as too narrow, and the levels' depths err with it. The edges' error also passes into the formation energies of charged states, and of those with a shallow or localised carrier.", "At one or more charges, the potentials at the distant atoms, on which the correction for the supercell's size is aligned, disagree among themselves. So that correction is unusually uncertain there, and the values that it's likeliest to spoil aren't given.", "With two or more holes, this defect may have a lower structure than the search found, since the atoms around it can then bond or move in more ways than were tried. So the values that this is likeliest to change aren't given, and the others are for the structures that were found."]}, "run_times": {"this_property": ["Our DFT code, r²SCAN single point (10 atoms, 4×4×4 k-mesh): 7 s on 4 vCPUs (AMD EPYC).", "Our DFT code, HSE06 single point with band energies (10 atoms, 4×4×4 k-mesh, bands at 3 k-points): 27 s on 16 vCPUs (AMD EPYC).", "Our DFT code, r²SCAN single point with band energies (10 atoms, 6×6×6 k-mesh, bands at 4 k-points): 8 s on 4 vCPUs (AMD EPYC).", "Our DFT code, r²SCAN DFPT Γ-point phonons, permittivity and Born charges with their ground state (10 atoms, 5×5×5 k-mesh, further k-points of its own for the field's response): 13 s on 16 vCPUs (AMD EPYC).", "pydefect, finite-size charge corrections, 36 runs: 2 to 4 s each on 4 vCPUs, summing to 97 s.", "Its runs, timed or not, include those on the perfect crystal, and any on an element, but not those behind its hull of competing phases."]}}